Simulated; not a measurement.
{"formula": "In2S3", "space_group": "R-3c", "property": "point defect", "of": {"defect": "Tm on In's site"}, "method": {"name": "r²SCAN supercell at one k-point, searched from several starting structures in PBEsol, corrected for its size, and set against HSE06's band edges, with the 4f electrons of Tm held in the core, as many as Tm³⁺ has", "program": "VASP 6.6.1, with our DFT code for the band edges and the permittivity, and pydefect 0.10.1 for the correction", "known_error": "This sort of defect wasn't checked systematically, but donors' levels deeper than 0.1 eV were 0.4 eV from measured ones on average, and anion vacancies' 0.6 eV; any level at which the 4f shell of Tm gains or loses an electron is missing, and so is any charge that needs one; formation energies were 0.5 eV off for Schottky and Frenkel pairs, nearly all in halides, and a like calculation of neutral oxygen vacancies was 0.8 eV off."}, "notes": ["Charges from +4 to −2 were calculated, in a supercell of 50 atoms whose images lie 9.6 Å apart. There, at one mean-value k-point, away from Γ, VASP relaxed 19 defect structures with PBEsol, and then, with r²SCAN, the best at each charge that the defect held. A relaxation stops, often at its first step in the second functional, once it is predicted to gain under 4 meV more in the first or 8 meV in the second, and that gain is counted. One that runs out of steps may have up to 50 meV left. The size correction (after Kumagai and Oba) uses a static permittivity of 17 to 22 by axis.", "The 4f electrons of Tm are held in the core, so any band edge, level or trapping that they would bring is left out.", "An electron that might trap itself beside it wasn't sought. Only the nearest neighbours are listed, so longer bonds may be left out.", "The remaining notes are on the crystal's structure and ground state.", "The measured crystal that matches it was made under high pressure, and may be only metastable at normal pressure.", "A real form can lie above another if it is made at high pressure or temperature. DFT can also misrank two forms, as r²SCAN puts rutile above anatase, and hcp Co above bcc."], "caution": "Some of these results are doubtful; see the notes after them.", "values": {"host_band_gap_eV": 1.39, "stable_charges": null, "transition_levels": [{"charges": "+3/+2", "above_valence_band_eV": null, "below_conduction_band_eV": null}, {"charges": "+2/0", "above_valence_band_eV": null, "below_conduction_band_eV": null}], "formation_energy_with_fermi_level_at_valence_band_top_eV": {"+3": -0.11, "+2": null, "0": 0.31}, "formation_energy_with_fermi_level_in_mid_gap_eV": 0.31, "growth_for_these_energies": {"favours_the_defect": "most", "chemical_potentials_from_elements_at_0_K_eV": {"Tm": -4.81, "In": -0.66}, "in_equilibrium_with": ["solid Tm₂S₃ from the Materials Project"]}, "unpaired_electrons_outside_4f_shells": {"+3": 1, "+2": 0, "0": 0}}, "structure": {"cell": {"a": 6.6, "c": 17.729}, "sites": [["In", "12c", 0, 0, 0.1456], ["S", "18e", 0.2996, 0, 0.25]], "relaxed_in": "r²SCAN", "starting_structure": "a measured one from the Crystallography Open Database"}, "ground_state": {"method": "r²SCAN", "program": "our DFT code", "energy_above_hull_meV_per_atom": 21, "magnetic_order": "none"}, "notes_on_the_results": {"notes": ["Aligned by the mean electrostatic potential, HSE06's valence-band top lies 0.36 eV below r²SCAN's, and its conduction-band bottom 0.02 eV above r²SCAN's, whose gap is 1.01 eV with the supercell's settings. Unless it is said below, a deep level stays put while those edges move, so its depth changes by that edge's shift.", "At a charge of 0, it has 6 S at 2.64 to 2.73 Å, where In had 6 S at 2.57 to 2.71 Å. At a charge of +3, with one unpaired electron and 82% of the atoms' spin on two S, it has 6 S at 2.55 to 2.72 Å, where In had 6 S at 2.57 to 2.71 Å, and lies 0.4 Å off the site, and one S atom has moved 1.8 Å off its site.", "At a charge of +2 it or the atoms near it can rearrange, but the best such structure that was found misses being stable by 0.59 eV where it comes nearest: it has 6 S at 2.55 to 2.78 Å, where In had 6 S at 2.57 to 2.71 Å, and lies 0.4 Å off the site, and 2 S atoms have moved 0.6 to 0.8 Å off their sites.", "These further numbers aren't settled. The distortion that traps the hole costs 0.86 eV, so that its light would peak at 0.53 eV.", "The closed shell at a charge of +2 came out unstable beside a stable open one, from whose structure it wasn't started. So a lower form or spin of it may have been missed, and its energy and levels aren't settled.", "These numbers aren't settled, and are only for information. The charges that came out stable are +3 and 0. With the Fermi level at the valence-band top, the formation energy came out at 0.62 eV at a charge of +2. Counted from the valence-band top, the runs put the level (+3/0) at 0.14 eV.", "With the Fermi level at the valence-band top, the formation energy is 0.30 eV at a charge of +1. By these runs that charge is never stable.", "With the Fermi level less than 0.04 eV above the valence-band top its energy is below zero, so it would form until it had pushed the Fermi level back.", "The remaining notes are on the crystal's structure and ground state.", "The crystal lies 21 meV per atom above another structure of this formula, a measured one (COD 4000813) in space group I4_1/amd.", "At its size, the gap in r²SCAN is typically 20 to 40% too narrow, by our tests, and can be under half the real one."]}, "run_times": {"this_property": ["Our DFT code, r²SCAN single point (10 atoms, 50 k-points): 3 s on 4 vCPUs (AMD EPYC 9R45).", "Our DFT code, HSE06 single point with band energies (10 atoms, 4×4×4 k-mesh, bands at 2 k-points): 26 s on 16 vCPUs (AMD EPYC).", "Our DFT code, r²SCAN single point with band energies (10 atoms, 108 k-points, bands at 4 k-points): 4 s on 4 vCPUs (AMD EPYC 9R45).", "Our DFT code, r²SCAN DFPT Γ-point phonons, permittivity and Born charges with their ground state (10 atoms, 100 k-points, 8×8×8 k-mesh for the density and further k-points of its own for the field's response): 2.5 min on 4 vCPUs (Intel Xeon 6975P-C).", "pydefect, finite-size charge corrections, 24 runs: 2 to 4 s each on 4 vCPUs, summing to 65 s.", "Its runs, timed or not, include those on the perfect crystal, and any on an element, but not those behind its hull of competing phases."]}}